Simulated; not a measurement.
{"formula": "C7H13NO8", "space_group": "P2_1", "property": "spin–orbit splittings at the band edges", "method": {"name": "r²SCAN with spin–orbit coupling", "program": "dft", "known_error": "In our tests on 11 semiconductors with no atom heavier than tellurium, r²SCAN's split-off energies were typically 5% under the measured ones (in Carrier and Wei, arXiv:cond-mat/0403409), while its gaps are usually too narrow, and its spin splittings have had only one test against measurement (Sakano et al., arXiv:1205.3005)."}, "notes": ["The bands, and so the gap, were made self-consistent with spin–orbit coupling, with no atom moved.", "Coordinates of k are in the reciprocal axes of the conventional cell.", "The remaining notes are on the crystal's structure and ground state.", "The gap in r²SCAN+rVV10 is typically 20 to 30% too narrow, by our tests."], "structure": {"cell": {"a": 4.975, "b": 13.384, "c": 7.439, "beta": 99.38}, "sites": [["C", "2a", 0.0346, 0, 0.0768], ["C", "2a", 0.0803, 0.0776, 0.9355], ["C", "2a", 0.1192, 0.0296, 0.7565], ["C", "2a", 0.2757, 0.3154, 0.7104], ["C", "2a", 0.3327, 0.2265, 0.4317], ["C", "2a", 0.3457, 0.3308, 0.5208], ["C", "2a", 0.4329, 0.234, 0.2509], ["H", "2a", 0.0247, 0.0359, 0.2075], ["H", "2a", 0.0938, 0.7142, 0.1578], ["H", "2a", 0.1568, 0.4608, 0.9681], ["H", "2a", 0.1179, 0.2034, 0.4059], ["H", "2a", 0.1996, 0.9457, 0.0962], ["H", "2a", 0.2277, 0.6653, -0.0181], ["H", "2a", 0.1879, 0.3775, 0.4439], ["H", "2a", 0.2627, 0.1213, 0.9844], ["H", "2a", 0.2492, 0.8446, 0.4062], ["H", "2a", 0.3062, 0.6186, 0.1943], ["H", "2a", 0.3656, 0.9448, 0.6543], ["H", "2a", 0.3694, 0.3019, 0.0104], ["H", "2a", 0.3737, 0.6288, 0.5156], ["O", "2a", 0.0475, 0.5357, 0.3822], ["O", "2a", 0.0295, 0.2976, 0.7171], ["O", "2a", 0.2881, 0.2929, 0.1353], ["O", "2a", 0.3497, 0.9798, 0.7729], ["O", "2a", 0.3666, 0.6858, 0.7762], ["O", "2a", 0.4038, 0.8796, 0.4814], ["O", "2a", 0.4647, 0.3162, 0.8455], ["O", "2a", 0.5117, 0.6576, 0.4528], ["N", "2a", 0.1528, 0.6479, 0.1]], "relaxed_in": "r²SCAN+rVV10", "starting_structure": "a measured one from the Crystallography Open Database"}, "values": {"r²SCAN_gap_without_the_coupling_eV": 4.86, "r²SCAN_gap_with_the_coupling_eV": 4.86, "valence_top_at": "zone-boundary point k = (0, 0, 0.5)", "conduction_bottom_at": "zone-boundary point k = (0.5, 0, 0)", "valence_spin_splitting_meV": 0, "valence_spin_splitting_coefficient_α_eV_Å": "under 0.05", "conduction_spin_splitting_meV": 0, "conduction_spin_splitting_coefficient_α_eV_Å": "under 0.05"}, "ground_state": {"method": "r²SCAN+rVV10", "program": "dft", "energy_above_hull_meV_per_atom": 135, "magnetic_order": "none"}, "notes_on_the_results": {"notes": ["Without the coupling, neither edge is a threefold level that lies clear of the other bands, so no split-off energy is given.", "Spins at the valence edge: the band's two branches lie within 1 meV of each other. Near the zone-boundary point k = (0, 0, 0.5) they have no splitting that is linear in k, or one with a coefficient under 0.05 eV Å.", "Spins at the conduction edge: the band's two branches lie within 1 meV of each other. Near the zone-boundary point k = (0.5, 0, 0) they have no splitting that is linear in k, or one with a coefficient under 0.05 eV Å.", "The remaining notes are on the crystal's structure and ground state.", "Its volume ends 6% smaller than in the measured structure from which it began. The calculation leaves out thermal and zero-point expansion."]}, "run_times": {"this_property": ["r²SCAN single point, 2 runs (58 atoms): 17 s (24 k-points) and 35 s (80 k-points) on 16 vCPUs (Intel Xeon).", "r²SCAN single point with band energies, 2 runs (58 atoms, 24 k-points): 25 s (bands at 60 k-points) and 38 s (bands at 30 k-points) on 16 vCPUs (Intel Xeon).", "r²SCAN+SOC single point with band energies (58 atoms, 24 k-points, with a search for the band edges over many further k-points): 3.3 min on 16 vCPUs (Intel Xeon).", "Together these used 83 vCPU-minutes."]}}